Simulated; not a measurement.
{"formula": "MnBr2", "space_group": "P-3m1", "property": "relaxed structure and ground state", "method": {"name": "vdW-DF3-opt2", "program": "VASP 6.6.1", "in_general": "The crystal is relaxed with density functional theory in VASP, a plane-wave PAW code, using vdW-DF3-opt2, a nonlocal van der Waals functional, with spin. DFT starts from a learned potential's guess (PET-MAD or PET-OMat) where that lies near the starting structure, and from the starting structure too where the guess goes far. A few collinear magnetic orders are tried wherever a moment survives, and the relaxation keeps the starting symmetry unless such an order lowers it. All this is at 0 K, for perfectly ordered crystals, without zero-point energy, spin–orbit coupling or a Hubbard U. VASP gives the energies, forces and stresses, and our own optimiser moves the atoms and the cell, with the stress corrected for the finite cutoff.", "caveats": ["This functional's exchange is a GGA's, which makes a magnetic insulator's gap far too narrow, or closes it. In our test rev-vdW-DF2 gave NiCl₂ 1.0 eV, where HSE06 gave 4.2."]}, "notes": ["This functional's exchange is a GGA's, which makes a magnetic insulator's gap far too narrow, or closes it. In our test rev-vdW-DF2 gave NiCl₂ 1.0 eV, where HSE06 gave 4.2."], "caution": "Some of these results are doubtful; see the notes after them.", "structure": {"cell": {"a": 3.817, "c": 6.177}, "sites": [["Mn", "1a", 0, 0, 0], ["Br", "2d", "1/3", "2/3", 0.2451]], "relaxed_in": "vdW-DF3-opt2", "starting_structure": "a calculated one from the Materials Project", "before_relaxation": {"space_group": "P-3m1", "cell": {"a": 3.871, "c": 6.483}, "sites": [["Mn", "1a", 0, 0, 0], ["Br", "2d", "1/3", "2/3", 0.2321]]}}, "values": {"volume_Å3_per_atom": 25.98, "density_g_per_cm3": 4.57, "formation_energy_eV_per_atom": -0.762, "band_gap_eV": 1.82, "least_direct_gap_eV": 1.84, "magnetic_order": "antiferromagnetic", "net_spin_moment_μB_per_formula_unit": 0.0, "largest_atomic_spin_moment_μB": 4.35}, "notes_on_the_results": {"notes": ["Relaxed MnBr₂: space group P-3m1, 3 atoms in the primitive cell, 25.98 Å³ per atom, 4.57 g/cm³", "Neighbours: Mn has 6 Br at 2.67 Å [MnBr₆ octahedron]. Br has 3 Mn at 2.67 Å. The shortest Mn–Mn distance is 3.82 Å.", "The strongest bonds, judged by their lengths, form layers, and the shortest contact between those is Br–Br at 3.84 Å.", "DFT ends in this structure both from the starting structure and from a learned potential's guess.", "Formation energy: −0.762 eV per atom, from antiferromagnetic fcc Mn (space group Fm-3m, not its usual form) and solid Br₂ (space group Cmce).", "Magnetism: antiferromagnetic, with no net moment. Spins are opposed in 2/3 of the Mn–Mn pairs at 3.82 Å. The moments within atomic spheres, whose radii are about 0.4 of each atom's shortest bond and so grow with it, are Mn ±4.35, Br ±0.03 μB.", "This is the lowest state found from six collinear starts. On the structure relaxed from parallel spins, rougher runs with fewer k-points give the states these energies in meV per Mn, by the share of Mn–Mn pairs that are opposed: this order (2/3 at 3.83 Å, all at 6.18 Å and 1/3 at 6.64 Å), −21; 2/3 at 3.83 Å, none at 6.18 Å and 1/3 at 6.64 Å, −21; 2/3 at 3.83 Å, none at 6.18 Å and 2/3 at 6.64 Å, −19.9; 2/3 at 3.83 Å, all at 6.18 Å and 2/3 at 6.64 Å, −18.8; parallel, 0. With each relaxed and with the full k-points, this state lies 23 meV per Mn below parallel spins. The list leaves out further states, from −4.4 up.", "By our own fit to the orders' energies, the Mn–Mn pairs at 3.83 Å favour opposed spins, yet this order has 1/3 of them parallel. So a non-collinear order, which this search leaves out, is likely to be lower.", "This order shifts atoms by up to 0.03 Å, which is averaged out in the structure above.", "Band gap (vdW-DF3-opt2): 1.82 eV, indirect. The least direct gap is 1.84 eV. That is in the zone of the magnetic cell, which is 4 times as large as the crystal's primitive cell and folds its bands."]}, "run_times": {"this_calculation": ["VASP, vdW-DF3-opt2 single point, 11 runs (spin-polarised, light settings): from 17 s (3 atoms, 75 k-points) to 1.7 min (12 atoms, 48 k-points) on 16 vCPUs (AMD EPYC), summing to 7.8 min.", "The learned potential PET-OMat, finite-difference Hessian to precondition DFT's relaxation, 6 runs: from 9 s to 10 s (both of those: 3 atoms) on 4 vCPUs (Intel Xeon), summing to 55 s.", "VASP, vdW-DF3-opt2 relaxation, 6 runs (spin-polarised): from 69 s (3 atoms, 75 k-points, 3 steps) to 10 min (12 atoms, 72 k-points, 4 steps) on 16 vCPUs (AMD EPYC), summing to 23 min.", "VASP, vdW-DF3-opt2 single point with band energies (12 atoms, 72 k-points, bands at 141 k-points, spin-polarised): 9.1 min on 16 vCPUs (AMD EPYC).", "Together these used 11 vCPU-hours."]}}